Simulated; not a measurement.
{"formula": "Cu2In", "space_group": "P6_3/mmc", "property": "Seebeck coefficient against doping and temperature", "of": {"carriers": "electrons"}, "method": {"name": "Boltzmann equation at a constant relaxation time, on r²SCAN's bands with spin–orbit coupling", "program": "The DFT code and BoltzTraP2 26.3.1", "known_error": "In our tests on six undoped semimetals at 300 K, it had the wrong sign in four, and missed the measured coefficients by 9 to 177 μV/K. In later tests with the DFT code on ScAs and WSi₂, whose bands overlap by over 1 eV, it had the right signs, and missed their small coefficients by up to 7 μV/K. Our only test on a doped crystal whose bands overlap by over 0.1 eV in r²SCAN was Cu₃SbSe₄, which is really a semiconductor, and there it missed measured coefficients by up to 340 μV/K."}, "notes": ["Each mass is that of one parabolic band with as many electrons and the same conductivity or Seebeck coefficient. Those are of the electrons alone, and count the undoped crystal's own among them. The Seebeck mass is null where no such band was found.", "The values without an axis are for grains of all orientations side by side.", "While one sign of carrier conducts, the coefficient depends on how the relaxation time changes with energy, and not on its length. The second set of values has scattering in proportion to the density of states, which in doped crystals missed measurements by more, nearly always falling short, and sometimes had the wrong sign. Among undoped semimetals it had the measured sign in CoSi, NbP, NbAs, TaAs and ScAs, but on r²SCAN's bands not in Fe₂VAl.", "Doping only moves the Fermi level in the static crystal's bands, which is crude at 10²¹ per cm³. Phonon drag and polarons are left out, and whether the crystal can be so doped or so heated isn't calculated.", "The remaining notes are on the crystal's structure and ground state.", "A real form can lie above another if it is made at high pressure or temperature. DFT can also misrank two forms, as r²SCAN puts rutile above anatase, and hcp Co above bcc."], "caution": "Some of these results are doubtful; see the notes after them.", "values": {"seebeck_coefficient_microvolt_per_K": null}, "structure": {"cell": {"a": 4.405, "c": 5.31}, "sites": [["Cu", "2a", 0, 0, 0], ["Cu", "2c", "1/3", "2/3", 0.25], ["In", "2d", "1/3", "2/3", 0.75]], "relaxed_in": "r²SCAN", "starting_structure": "a calculated one from the Materials Project"}, "ground_state": {"method": "r²SCAN", "program": "dft", "energy_above_hull_meV_per_atom": 104, "magnetic_order": "none"}, "notes_on_the_results": {"notes": ["The interpolation misses further points by about 29 meV and puts a band edge 132 meV beyond every calculated level, which is more than our check allows. So the figures are only a guide, and aren't counted as this crystal's values.", "The undoped crystal's own electrons and holes change the coefficient by 10 μV/K or more up to 10²¹ per cm³ at 300 K, up to 10²¹ at 600 K and up to 10²¹ at 900 K, and the second set's often at heavier doping and lower temperature too. Those values, of which some even have their sign reversed, hang on the overlap, and on giving electrons and holes the same relaxation time. r²SCAN can close a real gap.", "The bands have an overlap of 5.10 eV, against an overlap of 5.05 eV without spin–orbit coupling. A narrow gap or an overlap can change much with the method, and these results with it.", "Within 0.3 eV of their bottom, the conduction bands have minima at H (2 valleys). Valleys with a barrier of under 15 meV between them count as one.", "BoltzTraP2 interpolated the bands from 786 k-points that symmetry leaves distinct, and misses further points in and around the overlap by about 29 meV.", "If the real crystal has a gap, even HSE06 may leave it too narrow or closed, since the structure was relaxed without one, which can move the bonds that set it.", "The undoped values hang on the overlap, and the coefficient above all on the assumption that electrons and holes have the same relaxation time. At 300 and 600 K the two sets disagree even in its sign, so the bands alone don't settle it.", "No doping that was calculated gives the coefficient the carriers' own sign, so they have no power factor.", "The remaining notes are on the crystal's structure and ground state.", "Another structure of this formula, one from Alexandria in space group Fd-3m, lies 102 meV per atom below the crystal."]}, "run_times": {"this_property": ["r²SCAN+SOC single point with band energies, 4 runs (6 atoms, 800 k-points): from 11 s (bands at 48 k-points) to 24 s (bands at 267 k-points) on 16 vCPUs (AMD EPYC), summing to 81 s.", "BoltzTraP2, band interpolation and Boltzmann transport (6 atoms, 22 bands, 786 irreducible k-points): 79 s on 4 vCPUs (AMD EPYC).", "BoltzTraP2, band interpolation and search for valleys (6 atoms, 22 bands, 786 irreducible k-points): 51 s on 4 vCPUs (AMD EPYC).", "Together these used 30 vCPU-minutes."]}}